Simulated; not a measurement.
{"formula": "Li2CdGeS4", "space_group": "Pmn2_1", "property": "relaxed structure and formation energy", "method": {"name": "r²SCAN", "program": "dft", "known_error": "On compounds other than oxides and halides in our tests, it missed measured formation enthalpies by 0.06 eV per atom and volumes by 1.6% on average. Its competing phases and elements may have used any of our builds. Put on one zero, their energies agreed within 0.13 meV per atom in nine of ten, but about one magnetic run in fifty ended in another state."}, "notes": ["A learned potential took the relaxation's first steps, and DFT finished it. No distortion of lower symmetry was looked for, except any that an order of spins or orbitals brings, so the crystal may be unstable against one.", "The hull is built from a list of measured and predicted phases of these elements, in the same method. Most of those were relaxed by a learned potential and then loosely by DFT, which in a few left the potential's cell as it was.", "A label such as S1 counts that element's sites, in the structure's order.", "The formation energy is relative to bcc Li, hcp Cd, diamond Ge and orthorhombic S₈.", "Our list of phases has no other structure of this formula, so none was compared.", "The gap in r²SCAN is typically 20 to 30% too narrow, by our tests."], "values": {"formation_energy_eV_per_atom": -1.003, "energy_above_hull_meV_per_atom": 0, "cohesive_energy_eV_per_atom": 3.49, "band_gap_eV": 2.83, "gap_is_direct": true, "least_direct_gap_eV": 2.83, "density_g_per_cm3": 3.18, "volume_Å3_per_atom": 21.33, "magnetic_order": "none", "dimensions_of_bonding": 3, "is_polar": true, "nearest_neighbours_Å": {"Ge–S": 2.22, "Li–S": 2.39, "Cd–S": 2.53}, "neighbours": {"Li": "4 S at 2.39 to 2.45 Å [LiS₄ tetrahedron, angles 107 to 113°]", "Cd": "4 S (1 at 2.53, 1 at 2.56 and 2 at 2.57 Å) [CdS₄ tetrahedron]", "Ge": "4 S at 2.22 Å [GeS₄ tetrahedron]", "S1": "1 Ge at 2.22 Å, 2 Li at 2.42 Å and 1 Cd at 2.56 Å", "S2": "1 Ge at 2.22 Å, 2 Li at 2.39 Å and 1 Cd at 2.53 Å", "S3": "1 Ge at 2.22 Å, 2 Li at 2.44 and 2.45 Å and 1 Cd at 2.57 Å"}, "shortest_distances_of_other_pairs_Å": {"Li–Cd": 3.83, "Li–Li": 3.83, "Cd–Ge": 3.88, "Li–Ge": 3.9}, "lowest_mixture_of_other_formulas": [{"formula": "Li4CdGe2S7", "space_group": "Cc", "share_of_atoms": 0.875, "formation_energy_eV_per_atom": -1.019, "structure_is_by_analogy": true}, {"formula": "CdS", "space_group": "P6_3mc", "share_of_atoms": 0.125, "formation_energy_eV_per_atom": -0.81, "structure_is_from": "the Materials Project"}], "energy_above_that_mixture_meV_per_atom": -10}, "measured": ["Measured at an unlisted temperature: a = 7.737 Å, b = 6.850 Å and c = 6.369 Å (Lekse et al., Inorganic Chemistry, 2009; COD 4302973). The relaxed volume is 1.1% larger. In the measured cell, the relaxed fractional coordinates put every atom within 0.02 Å of its measured place.", "The measured optical gap is 3.1 eV, at an unstated temperature, by diffuse reflectance, taken here to be of the form with space group Pmn2_1 (Lekse et al., Inorganic Chemistry, 2009).", "Measured: band gap 3.15 eV.", "Measured: optical gap 3.1 eV (diffuse-reflectance spectroscopy).", "Measured: optical gap 3.15 eV (powder, direct, diffuse reflectance).", "Measured: volume 21.10 Å³/atom (296 K, diffraction)."], "structure": {"cell": {"a": 7.775, "b": 6.856, "c": 6.403}, "sites": [["Li", "4b", 0.2462, 0.1703, 0], ["Cd", "2a", 0, 0.3513, 0.4987], ["Ge", "2a", 0, 0.6738, 1.001], ["S", "2a", 0, 0.365, 0.8981], ["S", "2a", 0, 0.6926, 0.3473], ["S", "4b", 0.2289, 0.8319, 0.8797]], "relaxed_in": "r²SCAN", "before_relaxation": {"source": "a measured one from the Crystallography Open Database", "space_group": "Pmn2_1", "cell": {"a": 7.737, "b": 6.85, "c": 6.369}, "sites": [["Li", "4b", 0.2454, 0.1689, 0], ["Cd", "2a", 0, 0.3525, 0.4947], ["Ge", "2a", 0, 0.6739, 0.9981], ["S", "2a", 0, 0.3659, 0.8947], ["S", "2a", 0, 0.6928, 0.3441], ["S", "4b", 0.2293, 0.8313, 0.8768]]}}, "notes_on_the_results": {"notes": ["Through its 4 S, Li shares corners with 4 Li (Li–S–Li 104 to 111°), 4 Cd and 4 Ge. Through its 4 S, Cd shares corners with 8 Li and 4 Ge. Through its 4 S, Ge shares corners with 8 Li and 4 Cd.", "The relaxed crystal is itself among the listed phases, one from the Materials Project, and the Materials Project or the COD lists a sample in its space group.", "No moments survive from a start with parallel spins.", "The band gap is direct, at Γ."]}, "run_times": {"relaxation_and_ground_state": ["r²SCAN single point, 2 runs (16 atoms): 44 s (36 k-points, spin-polarised) and 45 s (120 k-points) on 4 vCPUs (Intel Xeon).", "r²SCAN relaxation (16 atoms, 36 k-points, 4 steps): 32 s on 4 vCPUs (Intel Xeon).", "r²SCAN single point with band energies (16 atoms, 36 k-points, bands at 55 k-points): 8 s on 16 vCPUs (AMD EPYC).", "r²SCAN single point with band energies (16 atoms, 36 k-points, bands at 4 k-points): 19 s on 4 vCPUs (Intel Xeon).", "Together these used 11 vCPU-minutes."]}}